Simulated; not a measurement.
{"material": "amorphous Y₀.₉B₀.₁O₁.₅ on 4H-SiC", "family": "amorphous insulators on GaN and silicon carbide", "design": {"channel": "4H-SiC", "host": "Y", "guest": "B", "share": 0.1, "nitrogen": 0}, "what": "one periodic stack of amorphous Y₀.₉B₀.₁O₁.₅ and 4H-SiC(0001), with two interfaces", "formula": "Y34B4C120H24O69Si120", "method": "Quenched from the melt with the learned potential PET-MAD, and partly relaxed in r²SCAN with the channel's inner planes held. The barriers use this stack's line-up, HSE06 edges for the channel, and dielectric-dependent PBE0 edges for the vibrating glass. The channel is two mirrored halves, whose backs are capped with hydrogen and face each other across a gap.", "check_against_measurements": {"summary": "Barriers for holes were compared with 18 photoemission values from three groups, mostly of simple oxides on GaN. A change of insulator within one group's values was 0.63 eV off, against 1.03 eV for predicting no change, but among the metal oxides alone it was hardly better than predicting no change. Barriers for electrons failed the same check (1.6 eV off, no better than no change), and oxynitrides, the interface's own dipole and the other properties are unchecked.", "properties": {"barrier for holes": {"bar": "missed, with an error in a change of 0.63 eV, where 0.5 was allowed and predicting no change gives 1.03", "least_change_taken_as_resolved": "0.65 eV"}}, "failed": {"barrier for electrons": "an error in a change of 1.63 eV, against a bar of 0.50 and 1.60 for predicting no change"}}, "known_limit": "Against 12 measured cases on GaN and SiC, ten of this method's conduction edges were within about 0.8 eV, as often high as low. MgO's was about 3 eV too low, and that of an oxide of Al and Ti 1.5 eV too high. So a change in the barrier for electrons between insulators was no better than predicting none.", "caveats": ["By our own rule, a cell is partly crystallised if its cations' strongest Bragg peak is over half a perfect crystal's. Glassy ones have 0.15 to 0.4 of it, and some lie between.", "The hybrid's gaps of these glasses can miss those of real films by about 2 eV either way. Silica's is 9.9 eV against a measured 8.9 (Afanas'ev and Stesmans, 2000), and MgO's barriers on GaN are 2.3 eV for holes and 0.1 for electrons, against a measured 1.2 and 2.8 (Supardan and colleagues, 2019)."], "quench_ps": 13.8, "partly_crystallised": false, "strongest_bragg_peak_of_the_cations": 0.372, "barriers_ev": {"electrons": 0.586, "holes": 2.225}, "r2scan_gap_at_one_k_point_ev": 0.446, "largest_force_left_ev_angstrom": 0.072, "structure_from_learned_potential": {"lattice_angstrom": [[9.228, 5.328, 0.0], [-9.228, 5.328, 0.0], [0.0, 0.0, 45.512]], "sites_fractional": [["Si", 0.0056, 0.5017, 0.6013], ["Si", 0.1703, 0.8341, 0.6047], ["Si", 0.9992, 0.9964, 0.6039], ["Si", 0.1637, 0.332, 0.6024], ["Si", 0.3412, 0.6694, 0.6014], ["Si", 0.333, 0.1673, 0.6024], ["Si", 0.4982, 0.4995, 0.6044], ["Si", 0.6685, 0.8362, 0.6026], ["Si", 0.5025, 0.003, 0.6035], ["Si", 0.6717, 0.3332, 0.603], ["Si", 0.8343, 0.6637, 0.6037], ["Si", 0.8333, 0.168, 0.6012], ["C", 0.1721, 0.6703, 0.589], ["C", 0.3335, 1.0, 0.5893], ["C", 0.1648, 0.1646, 0.589], ["C", 0.334, 0.4985, 0.5887], ["C", 0.5042, 0.8374, 0.5882], ["C", 0.5029, 0.3352, 0.5899], ["C", 0.6667, 0.666, 0.5901], ["C", 0.8356, 0.0007, 0.5888], ["C", 0.6671, 0.1672, 0.5882], ["C", 0.8361, 0.5002, 0.5886], ["C", 0.0018, 0.8313, 0.59], ["C", 0.9999, 0.3334, 0.5876], ["Si", 0.1677, 0.668, 0.5471], ["Si", 0.3329, 0.9995, 0.5474], ["Si", 0.1658, 0.1659, 0.5473], ["Si", 0.3337, 0.4995, 0.5471], ["Si", 0.5009, 0.8345, 0.5469], ["Si", 0.5006, 0.334, 0.5475], ["Si", 0.6663, 0.6662, 0.5476], ["Si", 0.8339, 0.0, 0.5471], ["Si", 0.6663, 0.1667, 0.5469], ["Si", 0.8335, 0.5, 0.5471], ["Si", 0.0006, 0.833, 0.5477], ["Si", 0.9999, 0.3333, 0.5465], ["C", 0.1667, 0.5, 0.5331], ["C", 0.3333, 0.8333, 0.5331], ["C", 0.1667, 1.0, 0.5331], ["C", 0.3333, 0.3333, 0.5331], ["C", 0.5, 0.6667, 0.5331], ["C", 0.5, 0.1667, 0.5331], ["C", 0.6667, 0.5, 0.5331], ["C", 0.8333, 0.8333, 0.5331], ["C", 0.6667, 1.0, 0.5331], ["C", 0.8333, 0.3333, 0.5331], ["C", 0.0, 0.6667, 0.5331], ["C", 0.0, 0.1667, 0.5331], ["Si", 0.1667, 0.5, 0.4915], ["Si", 0.3333, 0.8333, 0.4915], ["Si", 0.1667, 1.0, 0.4915], ["Si", 0.3333, 0.3333, 0.4915], ["Si", 0.5, 0.6667, 0.4915], ["Si", 0.5, 0.1667, 0.4915], ["Si", 0.6667, 0.5, 0.4915], ["Si", 0.8333, 0.8333, 0.4915], ["Si", 0.6667, 1.0, 0.4915], ["Si", 0.8333, 0.3333, 0.4915], ["Si", 0.0, 0.6667, 0.4915], ["Si", 0.0, 0.1667, 0.4915], ["C", 0.1667, 0.6667, 0.4776], ["C", 0.3333, 0.0, 0.4776], ["C", 0.1667, 0.1667, 0.4776], ["C", 0.3333, 0.5, 0.4776], ["C", 0.5, 0.8333, 0.4776], ["C", 0.5, 0.3333, 0.4776], ["C", 0.6667, 0.6667, 0.4776], ["C", 0.8333, 0.0, 0.4776], ["C", 0.6667, 0.1667, 0.4776], ["C", 0.8333, 0.5, 0.4776], ["C", 0.0, 0.8333, 0.4776], ["C", 0.0, 0.3333, 0.4776], ["Si", 0.1667, 0.6667, 0.4362], ["Si", 0.3333, 0.0, 0.4362], ["Si", 0.1667, 0.1667, 0.4362], ["Si", 0.3333, 0.5, 0.4362], ["Si", 0.5, 0.8333, 0.4362], ["Si", 0.5, 0.3333, 0.4362], ["Si", 0.6667, 0.6667, 0.4362], ["Si", 0.8333, 0.0, 0.4362], ["Si", 0.6667, 0.1667, 0.4362], ["Si", 0.8333, 0.5, 0.4362], ["Si", 0.0, 0.8333, 0.4362], ["Si", 0.0, 0.3333, 0.4362], ["C", 1.0, 0.5, 0.4225], ["C", 0.1667, 0.8333, 0.4225], ["C", 0.0, 0.0, 0.4225], ["C", 0.1667, 0.3333, 0.4225], ["C", 0.3333, 0.6667, 0.4225], ["C", 0.3333, 0.1667, 0.4225], ["C", 0.5, 0.5, 0.4225], ["C", 0.6667, 0.8333, 0.4225], ["C", 0.5, 1.0, 0.4225], ["C", 0.6667, 0.3333, 0.4225], ["C", 0.8333, 0.6667, 0.4225], ["C", 0.8333, 0.1667, 0.4225], ["Si", 1.0, 0.5, 0.3808], ["Si", 0.1667, 0.8333, 0.3808], ["Si", 0.0, 0.0, 0.3808], ["Si", 0.1667, 0.3333, 0.3808], ["Si", 0.3333, 0.6667, 0.3808], ["Si", 0.3333, 0.1667, 0.3808], ["Si", 0.5, 0.5, 0.3808], ["Si", 0.6667, 0.8333, 0.3808], ["Si", 0.5, 1.0, 0.3808], ["Si", 0.6667, 0.3333, 0.3808], ["Si", 0.8333, 0.6667, 0.3808], ["Si", 0.8333, 0.1667, 0.3808], ["C", 0.1667, 0.6667, 0.367], ["C", 0.3333, 0.0, 0.367], ["C", 0.1667, 0.1667, 0.367], ["C", 0.3333, 0.5, 0.367], ["C", 0.5, 0.8333, 0.367], ["C", 0.5, 0.3333, 0.367], ["C", 0.6667, 0.6667, 0.367], ["C", 0.8333, 0.0, 0.367], ["C", 0.6667, 0.1667, 0.367], ["C", 0.8333, 0.5, 0.367], ["C", 0.0, 0.8333, 0.367], ["C", 0.0, 0.3333, 0.367], ["H", 0.1667, 0.6667, 0.3435], ["H", 0.3333, 0.0, 0.3435], ["H", 0.1667, 0.1667, 0.3435], ["H", 0.3333, 0.5, 0.3435], ["H", 0.5, 0.8333, 0.3435], ["H", 0.5, 0.3333, 0.3435], ["H", 0.6667, 0.6667, 0.3435], ["H", 0.8333, 0.0, 0.3435], ["H", 0.6667, 0.1667, 0.3435], ["H", 0.8333, 0.5, 0.3435], ["H", 0.0, 0.8333, 0.3435], ["H", 0.0, 0.3333, 0.3435], ["Si", 0.0041, 0.5101, 0.9998], ["Si", 0.1692, 0.8378, 0.0036], ["Si", 0.9999, 0.9988, 1.0], ["Si", 0.1668, 0.3371, 0.9992], ["Si", 0.3377, 0.672, 0.0007], ["Si", 0.3317, 0.1711, 0.0006], ["Si", 0.5028, 0.5069, 0.9972], ["Si", 0.6685, 0.8375, 0.9996], ["Si", 0.5025, 0.0114, 0.0016], ["Si", 0.6737, 0.3388, 0.9996], ["Si", 0.8339, 0.6698, 0.9993], ["Si", 0.8362, 0.1695, 0.9994], ["C", 0.1709, 0.6713, 0.0147], ["C", 0.3336, 0.0056, 0.0151], ["C", 0.165, 0.1695, 0.014], ["C", 0.3352, 0.5027, 0.0134], ["C", 0.5029, 0.8409, 0.0139], ["C", 0.5033, 0.3382, 0.0125], ["C", 0.6682, 0.6703, 0.0134], ["C", 0.8351, 0.0023, 0.0138], ["C", 0.6713, 0.1725, 0.0146], ["C", 0.8361, 0.5055, 0.014], ["C", 0.0, 0.8337, 0.0146], ["C", 0.0019, 0.3398, 0.0133], ["Si", 0.1672, 0.667, 0.0559], ["Si", 0.3331, 0.0008, 0.0561], ["Si", 0.1661, 0.1675, 0.0551], ["Si", 0.3339, 0.5, 0.0548], ["Si", 0.5009, 0.8346, 0.0552], ["Si", 0.5008, 0.3349, 0.0545], ["Si", 0.6666, 0.6669, 0.0548], ["Si", 0.8335, 0.0004, 0.055], ["Si", 0.6679, 0.1679, 0.0555], ["Si", 0.8334, 0.5007, 0.0552], ["Si", 0.9997, 0.8331, 0.0558], ["Si", 0.0003, 0.3344, 0.0548], ["C", 0.1667, 0.5, 0.069], ["C", 0.3333, 0.8333, 0.069], ["C", 0.1667, 1.0, 0.069], ["C", 0.3333, 0.3333, 0.069], ["C", 0.5, 0.6667, 0.069], ["C", 0.5, 0.1667, 0.069], ["C", 0.6667, 0.5, 0.069], ["C", 0.8333, 0.8333, 0.069], ["C", 0.6667, 1.0, 0.069], ["C", 0.8333, 0.3333, 0.069], ["C", 0.0, 0.6667, 0.069], ["C", 0.0, 0.1667, 0.069], ["Si", 0.1667, 0.5, 0.1106], ["Si", 0.3333, 0.8333, 0.1106], ["Si", 0.1667, 1.0, 0.1106], ["Si", 0.3333, 0.3333, 0.1106], ["Si", 0.5, 0.6667, 0.1106], ["Si", 0.5, 0.1667, 0.1106], ["Si", 0.6667, 0.5, 0.1106], ["Si", 0.8333, 0.8333, 0.1106], ["Si", 0.6667, 1.0, 0.1106], ["Si", 0.8333, 0.3333, 0.1106], ["Si", 0.0, 0.6667, 0.1106], ["Si", 0.0, 0.1667, 0.1106], ["C", 0.1667, 0.6667, 0.1245], ["C", 0.3333, 0.0, 0.1245], ["C", 0.1667, 0.1667, 0.1245], ["C", 0.3333, 0.5, 0.1245], ["C", 0.5, 0.8333, 0.1245], ["C", 0.5, 0.3333, 0.1245], ["C", 0.6667, 0.6667, 0.1245], ["C", 0.8333, 0.0, 0.1245], ["C", 0.6667, 0.1667, 0.1245], ["C", 0.8333, 0.5, 0.1245], ["C", 0.0, 0.8333, 0.1245], ["C", 0.0, 0.3333, 0.1245], ["Si", 0.1667, 0.6667, 0.166], ["Si", 0.3333, 0.0, 0.166], ["Si", 0.1667, 0.1667, 0.166], ["Si", 0.3333, 0.5, 0.166], ["Si", 0.5, 0.8333, 0.166], ["Si", 0.5, 0.3333, 0.166], ["Si", 0.6667, 0.6667, 0.166], ["Si", 0.8333, 0.0, 0.166], ["Si", 0.6667, 0.1667, 0.166], ["Si", 0.8333, 0.5, 0.166], ["Si", 0.0, 0.8333, 0.166], ["Si", 0.0, 0.3333, 0.166], ["C", 1.0, 0.5, 0.1797], ["C", 0.1667, 0.8333, 0.1797], ["C", 0.0, 0.0, 0.1797], ["C", 0.1667, 0.3333, 0.1797], ["C", 0.3333, 0.6667, 0.1797], ["C", 0.3333, 0.1667, 0.1797], ["C", 0.5, 0.5, 0.1797], ["C", 0.6667, 0.8333, 0.1797], ["C", 0.5, 1.0, 0.1797], ["C", 0.6667, 0.3333, 0.1797], ["C", 0.8333, 0.6667, 0.1797], ["C", 0.8333, 0.1667, 0.1797], ["Si", 1.0, 0.5, 0.2213], ["Si", 0.1667, 0.8333, 0.2213], ["Si", 0.0, 0.0, 0.2213], ["Si", 0.1667, 0.3333, 0.2213], ["Si", 0.3333, 0.6667, 0.2213], ["Si", 0.3333, 0.1667, 0.2213], ["Si", 0.5, 0.5, 0.2213], ["Si", 0.6667, 0.8333, 0.2213], ["Si", 0.5, 1.0, 0.2213], ["Si", 0.6667, 0.3333, 0.2213], ["Si", 0.8333, 0.6667, 0.2213], ["Si", 0.8333, 0.1667, 0.2213], ["C", 0.1667, 0.6667, 0.2352], ["C", 0.3333, 0.0, 0.2352], ["C", 0.1667, 0.1667, 0.2352], ["C", 0.3333, 0.5, 0.2352], ["C", 0.5, 0.8333, 0.2352], ["C", 0.5, 0.3333, 0.2352], ["C", 0.6667, 0.6667, 0.2352], ["C", 0.8333, 0.0, 0.2352], ["C", 0.6667, 0.1667, 0.2352], ["C", 0.8333, 0.5, 0.2352], ["C", 0.0, 0.8333, 0.2352], ["C", 0.0, 0.3333, 0.2352], ["H", 0.1667, 0.6667, 0.2587], ["H", 0.3333, 0.0, 0.2587], ["H", 0.1667, 0.1667, 0.2587], ["H", 0.3333, 0.5, 0.2587], ["H", 0.5, 0.8333, 0.2587], ["H", 0.5, 0.3333, 0.2587], ["H", 0.6667, 0.6667, 0.2587], ["H", 0.8333, 0.0, 0.2587], ["H", 0.6667, 0.1667, 0.2587], ["H", 0.8333, 0.5, 0.2587], ["H", 0.0, 0.8333, 0.2587], ["H", 0.0, 0.3333, 0.2587], ["O", 0.7179, 0.768, 0.7883], ["Y", 0.3644, 0.0345, 0.6698], ["Y", 0.0305, 0.4308, 0.8002], ["Y", 0.9847, 0.8003, 0.6737], ["O", 0.3666, 0.1262, 0.8378], ["Y", 0.4937, 0.9009, 0.7312], ["O", 0.9997, 0.1003, 0.897], ["O", 0.3383, 0.3151, 0.9127], ["O", 0.2483, 0.4714, 0.7903], ["O", 0.0885, 0.4037, 0.9033], ["O", 0.2256, 0.0032, 0.7795], ["O", 0.9434, 0.2198, 0.6934], ["O", 0.9648, 0.7982, 0.7274], ["O", 0.0201, 0.5045, 0.6371], ["Y", 0.7997, 0.078, 0.8788], ["O", 0.8817, 0.7336, 0.9023], ["O", 0.8287, 0.1708, 0.6374], ["O", 0.9272, 0.0266, 0.7512], ["Y", 0.2695, 0.2912, 0.6706], ["Y", 0.0699, 0.0194, 0.8596], ["O", 0.0069, 0.6116, 0.6905], ["O", 0.8396, 0.6772, 0.9634], ["O", 0.9977, 0.5605, 0.9025], ["O", 0.6465, 0.1291, 0.7481], ["Y", 0.0306, 0.7346, 0.9342], ["O", 0.1576, 0.0409, 0.6891], ["Y", 0.1992, 0.6408, 0.6687], ["Y", 0.707, 0.5314, 0.7975], ["O", 0.7385, 0.4415, 0.8411], ["O", 0.2541, 0.8662, 0.872], ["O", 0.857, 0.1969, 0.7942], ["O", 0.3244, 0.1661, 0.9652], ["Y", 0.8382, 0.0212, 0.6668], ["O", 0.839, 0.172, 0.9642], ["O", 0.0112, 0.5351, 0.9644], ["O", 0.0354, 0.4217, 0.7479], ["Y", 0.1306, 0.0362, 0.7357], ["Y", 0.625, 0.1348, 0.7967], ["O", 0.9314, 0.5552, 0.7871], ["O", 0.5751, 0.3811, 0.8993], ["O", 0.3296, 0.1709, 0.6382], ["Y", 0.9199, 0.5659, 0.7361], ["O", 0.4375, 0.0241, 0.9042], ["Y", 0.584, 0.2427, 0.8629], ["B", 0.3323, 0.9941, 0.7645], ["O", 0.1641, 0.3338, 0.9633], ["O", 0.2944, 0.279, 0.749], ["Y", 0.8707, 0.3501, 0.6682], ["Y", 0.5548, 0.2922, 0.7354], ["Y", 0.8931, 0.004, 0.8007], ["Y", 0.9186, 0.6241, 0.8622], ["Y", 0.503, 0.8759, 0.9382], ["O", 0.1742, 0.833, 0.6424], ["Y", 0.4517, 0.8332, 0.8699], ["Y", 0.2658, 0.4686, 0.7409], ["Y", 0.1353, 0.1419, 0.934], ["O", 0.6607, 0.836, 0.9639], ["Y", 0.3019, 0.5131, 0.9293], ["O", 0.6791, 0.9122, 0.7066], ["Y", 0.5214, 0.7057, 0.6725], ["O", 0.5027, 0.5613, 0.902], ["O", 0.6466, 0.8846, 0.9023], ["O", 0.7552, 0.3738, 0.7073], ["O", 0.4618, 0.2829, 0.6915], ["O", 0.67, 0.845, 0.6389], ["O", 0.0002, 0.98, 0.965], ["O", 0.7053, 0.6797, 0.6907], ["O", 0.4922, 0.4981, 0.6418], ["O", 0.0313, 0.8191, 0.8361], ["O", 0.4956, 0.4884, 0.815], ["B", 0.0554, 0.4874, 0.8855], ["O", 0.3583, 0.0319, 0.7354], ["O", 0.1916, 0.9667, 0.913], ["O", 0.5553, 0.2864, 0.786], ["O", 0.7265, 0.2283, 0.9013], ["O", 0.6894, 0.3384, 0.6393], ["O", 0.3719, 0.7597, 0.8274], ["O", 0.8508, 0.9627, 0.8467], ["O", 0.4092, 0.9415, 0.7797], ["O", 0.047, 0.496, 0.8557], ["O", 0.6183, 0.0644, 0.8459], ["Y", 0.6505, 0.4731, 0.6699], ["O", 0.5066, 0.5216, 0.9617], ["Y", 0.885, 0.3451, 0.9343], ["Y", 0.7436, 0.7682, 0.7371], ["O", 0.1104, 0.144, 0.8193], ["O", 0.3609, 0.6751, 0.6369], ["O", 0.3692, 0.8334, 0.6919], ["O", 0.3069, 0.513, 0.6925], ["Y", 0.3298, 0.2712, 0.8005], ["B", 0.2917, 0.9529, 0.8961], ["B", 0.472, 0.4206, 0.9026], ["O", 0.6983, 0.5344, 0.7483], ["O", 0.5018, 0.0121, 0.639], ["O", 0.6896, 0.3404, 0.9638], ["O", 0.3418, 0.6797, 0.9653], ["Y", 0.503, 0.2143, 0.9356], ["O", 0.9846, 0.9793, 0.6402], ["Y", 0.7001, 0.7123, 0.9277], ["O", 0.4632, 0.6931, 0.7497], ["Y", 0.466, 0.6613, 0.7986], ["Y", 0.8694, 0.1923, 0.7381], ["Y", 0.2553, 0.8952, 0.822], ["O", 0.4961, 0.0334, 0.9664], ["O", 0.8323, 0.6528, 0.6398], ["O", 0.1551, 0.3286, 0.6379], ["O", 0.343, 0.7144, 0.909]]}, "structure_after_r2scan": {"lattice_angstrom": [[9.228, 5.328, 0.0], [-9.228, 5.328, 0.0], [0.0, 0.0, 45.512]], "sites_fractional": [["Si", 0.0012, 0.4969, 0.6008], ["Si", 0.1658, 0.8291, 0.604], ["Si", 0.9962, 0.9933, 0.6032], ["Si", 0.1621, 0.3299, 0.6019], ["Si", 0.3369, 0.6654, 0.6008], ["Si", 0.3294, 0.1634, 0.6022], ["Si", 0.4957, 0.4968, 0.6034], ["Si", 0.6644, 0.8316, 0.6019], ["Si", 0.4992, 0.9994, 0.603], ["Si", 0.6694, 0.3298, 0.6022], ["Si", 0.8302, 0.6595, 0.6029], ["Si", 0.8306, 0.1631, 0.6008], ["C", 0.1683, 0.6659, 0.5887], ["C", 0.3304, 0.9966, 0.5891], ["C", 0.1627, 0.1623, 0.5887], ["C", 0.3316, 0.496, 0.5881], ["C", 0.5006, 0.834, 0.588], ["C", 0.5001, 0.3314, 0.5897], ["C", 0.6642, 0.6633, 0.5894], ["C", 0.8324, 0.9967, 0.5884], ["C", 0.6648, 0.1636, 0.5879], ["C", 0.8334, 0.4971, 0.588], ["C", 0.9986, 0.8281, 0.5897], ["C", 0.9973, 0.3296, 0.5874], ["Si", 0.167, 0.6672, 0.547], ["Si", 0.3324, 0.9989, 0.5474], ["Si", 0.1655, 0.1655, 0.5472], ["Si", 0.3333, 0.499, 0.5469], ["Si", 0.5004, 0.8339, 0.5468], ["Si", 0.5001, 0.3333, 0.5475], ["Si", 0.6659, 0.6658, 0.5474], ["Si", 0.8333, 0.9994, 0.5469], ["Si", 0.6661, 0.1661, 0.5468], ["Si", 0.8332, 0.4994, 0.5469], ["Si", 0.0001, 0.8324, 0.5475], ["Si", 0.9994, 0.3325, 0.5465], ["C", 0.1667, 0.5, 0.5331], ["C", 0.3333, 0.8333, 0.5331], ["C", 0.1667, 1.0, 0.5331], ["C", 0.3333, 0.3333, 0.5331], ["C", 0.5, 0.6667, 0.5331], ["C", 0.5, 0.1667, 0.5331], ["C", 0.6667, 0.5, 0.5331], ["C", 0.8333, 0.8333, 0.5331], ["C", 0.6667, 1.0, 0.5331], ["C", 0.8333, 0.3333, 0.5331], ["C", 0.0, 0.6667, 0.5331], ["C", 0.0, 0.1667, 0.5331], ["Si", 0.1667, 0.5, 0.4915], ["Si", 0.3333, 0.8333, 0.4915], ["Si", 0.1667, 1.0, 0.4915], ["Si", 0.3333, 0.3333, 0.4915], ["Si", 0.5, 0.6667, 0.4915], ["Si", 0.5, 0.1667, 0.4915], ["Si", 0.6667, 0.5, 0.4915], ["Si", 0.8333, 0.8333, 0.4915], ["Si", 0.6667, 1.0, 0.4915], ["Si", 0.8333, 0.3333, 0.4915], ["Si", 0.0, 0.6667, 0.4915], ["Si", 0.0, 0.1667, 0.4915], ["C", 0.1667, 0.6667, 0.4776], ["C", 0.3333, 0.0, 0.4776], ["C", 0.1667, 0.1667, 0.4776], ["C", 0.3333, 0.5, 0.4776], ["C", 0.5, 0.8333, 0.4776], ["C", 0.5, 0.3333, 0.4776], ["C", 0.6667, 0.6667, 0.4776], ["C", 0.8333, 0.0, 0.4776], ["C", 0.6667, 0.1667, 0.4776], ["C", 0.8333, 0.5, 0.4776], ["C", 0.0, 0.8333, 0.4776], ["C", 0.0, 0.3333, 0.4776], ["Si", 0.1667, 0.6667, 0.4362], ["Si", 0.3333, 0.0, 0.4362], ["Si", 0.1667, 0.1667, 0.4362], ["Si", 0.3333, 0.5, 0.4362], ["Si", 0.5, 0.8333, 0.4362], ["Si", 0.5, 0.3333, 0.4362], ["Si", 0.6667, 0.6667, 0.4362], ["Si", 0.8333, 0.0, 0.4362], ["Si", 0.6667, 0.1667, 0.4362], ["Si", 0.8333, 0.5, 0.4362], ["Si", 0.0, 0.8333, 0.4362], ["Si", 0.0, 0.3333, 0.4362], ["C", 1.0, 0.5, 0.4225], ["C", 0.1667, 0.8333, 0.4225], ["C", 0.0, 0.0, 0.4225], ["C", 0.1667, 0.3333, 0.4225], ["C", 0.3333, 0.6667, 0.4225], ["C", 0.3333, 0.1667, 0.4225], ["C", 0.5, 0.5, 0.4225], ["C", 0.6667, 0.8333, 0.4225], ["C", 0.5, 1.0, 0.4225], ["C", 0.6667, 0.3333, 0.4225], ["C", 0.8333, 0.6667, 0.4225], ["C", 0.8333, 0.1667, 0.4225], ["Si", 1.0, 0.5, 0.3808], ["Si", 0.1667, 0.8333, 0.3808], ["Si", 0.0, 0.0, 0.3808], ["Si", 0.1667, 0.3333, 0.3808], ["Si", 0.3333, 0.6667, 0.3808], ["Si", 0.3333, 0.1667, 0.3808], ["Si", 0.5, 0.5, 0.3808], ["Si", 0.6667, 0.8333, 0.3808], ["Si", 0.5, 1.0, 0.3808], ["Si", 0.6667, 0.3333, 0.3808], ["Si", 0.8333, 0.6667, 0.3808], ["Si", 0.8333, 0.1667, 0.3808], ["C", 0.1667, 0.6667, 0.367], ["C", 0.3333, 0.0, 0.367], ["C", 0.1667, 0.1667, 0.367], ["C", 0.3333, 0.5, 0.367], ["C", 0.5, 0.8333, 0.367], ["C", 0.5, 0.3333, 0.367], ["C", 0.6667, 0.6667, 0.367], ["C", 0.8333, 0.0, 0.367], ["C", 0.6667, 0.1667, 0.367], ["C", 0.8333, 0.5, 0.367], ["C", 0.0, 0.8333, 0.367], ["C", 0.0, 0.3333, 0.367], ["H", 0.1667, 0.6667, 0.3435], ["H", 0.3333, 0.0, 0.3435], ["H", 0.1667, 0.1667, 0.3435], ["H", 0.3333, 0.5, 0.3435], ["H", 0.5, 0.8333, 0.3435], ["H", 0.5, 0.3333, 0.3435], ["H", 0.6667, 0.6667, 0.3435], ["H", 0.8333, 0.0, 0.3435], ["H", 0.6667, 0.1667, 0.3435], ["H", 0.8333, 0.5, 0.3435], ["H", 0.0, 0.8333, 0.3435], ["H", 0.0, 0.3333, 0.3435], ["Si", 0.0011, 0.5068, 0.9993], ["Si", 0.1684, 0.8363, 0.009], ["Si", 0.9993, 0.999, 0.9996], ["Si", 0.165, 0.3348, 0.9985], ["Si", 0.3373, 0.6699, 0.0002], ["Si", 0.33, 0.1699, 0.9997], ["Si", 0.5015, 0.5045, 0.9965], ["Si", 0.667, 0.8358, 0.9991], ["Si", 0.5026, 0.0094, 0.0011], ["Si", 0.6731, 0.3366, 0.9994], ["Si", 0.8313, 0.6667, 0.9985], ["Si", 0.834, 0.1649, 0.9996], ["C", 0.1695, 0.669, 0.0142], ["C", 0.3336, 0.0049, 0.0147], ["C", 0.1646, 0.1685, 0.0135], ["C", 0.334, 0.5009, 0.0127], ["C", 0.5014, 0.8389, 0.0135], ["C", 0.5022, 0.3361, 0.0118], ["C", 0.6669, 0.6685, 0.0127], ["C", 0.8339, 0.9993, 0.0137], ["C", 0.6701, 0.1704, 0.0144], ["C", 0.8349, 0.5041, 0.0135], ["C", 0.9987, 0.832, 0.014], ["C", 0.0004, 0.3376, 0.0127], ["Si", 0.1669, 0.666, 0.0563], ["Si", 0.3339, 0.0014, 0.0566], ["Si", 0.1661, 0.1677, 0.0549], ["Si", 0.334, 0.4997, 0.0545], ["Si", 0.5012, 0.8344, 0.055], ["Si", 0.5005, 0.3347, 0.0542], ["Si", 0.6662, 0.6662, 0.0545], ["Si", 0.8333, 1.0, 0.055], ["Si", 0.6679, 0.1674, 0.0553], ["Si", 0.8328, 0.5, 0.055], ["Si", 0.9987, 0.8326, 0.0562], ["Si", 0.9997, 0.3339, 0.0546], ["C", 0.1667, 0.5, 0.069], ["C", 0.3333, 0.8333, 0.069], ["C", 0.1667, 1.0, 0.069], ["C", 0.3333, 0.3333, 0.069], ["C", 0.5, 0.6667, 0.069], ["C", 0.5, 0.1667, 0.069], ["C", 0.6667, 0.5, 0.069], ["C", 0.8333, 0.8333, 0.069], ["C", 0.6667, 1.0, 0.069], ["C", 0.8333, 0.3333, 0.069], ["C", 0.0, 0.6667, 0.069], ["C", 0.0, 0.1667, 0.069], ["Si", 0.1667, 0.5, 0.1106], ["Si", 0.3333, 0.8333, 0.1106], ["Si", 0.1667, 1.0, 0.1106], ["Si", 0.3333, 0.3333, 0.1106], ["Si", 0.5, 0.6667, 0.1106], ["Si", 0.5, 0.1667, 0.1106], ["Si", 0.6667, 0.5, 0.1106], ["Si", 0.8333, 0.8333, 0.1106], ["Si", 0.6667, 1.0, 0.1106], ["Si", 0.8333, 0.3333, 0.1106], ["Si", 0.0, 0.6667, 0.1106], ["Si", 0.0, 0.1667, 0.1106], ["C", 0.1667, 0.6667, 0.1245], ["C", 0.3333, 0.0, 0.1245], ["C", 0.1667, 0.1667, 0.1245], ["C", 0.3333, 0.5, 0.1245], ["C", 0.5, 0.8333, 0.1245], ["C", 0.5, 0.3333, 0.1245], ["C", 0.6667, 0.6667, 0.1245], ["C", 0.8333, 0.0, 0.1245], ["C", 0.6667, 0.1667, 0.1245], ["C", 0.8333, 0.5, 0.1245], ["C", 0.0, 0.8333, 0.1245], ["C", 0.0, 0.3333, 0.1245], ["Si", 0.1667, 0.6667, 0.166], ["Si", 0.3333, 0.0, 0.166], ["Si", 0.1667, 0.1667, 0.166], ["Si", 0.3333, 0.5, 0.166], ["Si", 0.5, 0.8333, 0.166], ["Si", 0.5, 0.3333, 0.166], ["Si", 0.6667, 0.6667, 0.166], ["Si", 0.8333, 0.0, 0.166], ["Si", 0.6667, 0.1667, 0.166], ["Si", 0.8333, 0.5, 0.166], ["Si", 0.0, 0.8333, 0.166], ["Si", 0.0, 0.3333, 0.166], ["C", 1.0, 0.5, 0.1797], ["C", 0.1667, 0.8333, 0.1797], ["C", 0.0, 0.0, 0.1797], ["C", 0.1667, 0.3333, 0.1797], ["C", 0.3333, 0.6667, 0.1797], ["C", 0.3333, 0.1667, 0.1797], ["C", 0.5, 0.5, 0.1797], ["C", 0.6667, 0.8333, 0.1797], ["C", 0.5, 1.0, 0.1797], ["C", 0.6667, 0.3333, 0.1797], ["C", 0.8333, 0.6667, 0.1797], ["C", 0.8333, 0.1667, 0.1797], ["Si", 1.0, 0.5, 0.2213], ["Si", 0.1667, 0.8333, 0.2213], ["Si", 0.0, 0.0, 0.2213], ["Si", 0.1667, 0.3333, 0.2213], ["Si", 0.3333, 0.6667, 0.2213], ["Si", 0.3333, 0.1667, 0.2213], ["Si", 0.5, 0.5, 0.2213], ["Si", 0.6667, 0.8333, 0.2213], ["Si", 0.5, 1.0, 0.2213], ["Si", 0.6667, 0.3333, 0.2213], ["Si", 0.8333, 0.6667, 0.2213], ["Si", 0.8333, 0.1667, 0.2213], ["C", 0.1667, 0.6667, 0.2352], ["C", 0.3333, 0.0, 0.2352], ["C", 0.1667, 0.1667, 0.2352], ["C", 0.3333, 0.5, 0.2352], ["C", 0.5, 0.8333, 0.2352], ["C", 0.5, 0.3333, 0.2352], ["C", 0.6667, 0.6667, 0.2352], ["C", 0.8333, 0.0, 0.2352], ["C", 0.6667, 0.1667, 0.2352], ["C", 0.8333, 0.5, 0.2352], ["C", 0.0, 0.8333, 0.2352], ["C", 0.0, 0.3333, 0.2352], ["H", 0.1667, 0.6667, 0.2587], ["H", 0.3333, 0.0, 0.2587], ["H", 0.1667, 0.1667, 0.2587], ["H", 0.3333, 0.5, 0.2587], ["H", 0.5, 0.8333, 0.2587], ["H", 0.5, 0.3333, 0.2587], ["H", 0.6667, 0.6667, 0.2587], ["H", 0.8333, 0.0, 0.2587], ["H", 0.6667, 0.1667, 0.2587], ["H", 0.8333, 0.5, 0.2587], ["H", 0.0, 0.8333, 0.2587], ["H", 0.0, 0.3333, 0.2587], ["O", 0.6965, 0.734, 0.7884], ["Y", 0.349, 0.0136, 0.6685], ["Y", 0.9957, 0.3993, 0.7989], ["Y", 0.9714, 0.7783, 0.6731], ["O", 0.3957, 0.0951, 0.8272], ["Y", 0.4788, 0.8761, 0.7311], ["O", 0.9791, 0.0608, 0.898], ["O", 0.3408, 0.3033, 0.9114], ["O", 0.2169, 0.4573, 0.7895], ["O", 0.0806, 0.3812, 0.9036], ["O", 0.2004, 0.9619, 0.7768], ["O", 0.9377, 0.2018, 0.6938], ["O", 0.9459, 0.7707, 0.7259], ["O", 0.0111, 0.4951, 0.6366], ["Y", 0.7902, 0.0616, 0.8795], ["O", 0.865, 0.7124, 0.8993], ["O", 0.8256, 0.1597, 0.637], ["O", 0.9021, 0.988, 0.7524], ["Y", 0.2412, 0.2619, 0.6711], ["Y", 0.0017, 0.9222, 0.8649], ["O", 0.9957, 0.5893, 0.6898], ["O", 0.8374, 0.6738, 0.9623], ["O", 0.9803, 0.5319, 0.9016], ["O", 0.6297, 0.108, 0.7477], ["Y", 0.014, 0.7104, 0.9314], ["O", 0.1354, 0.0175, 0.6887], ["Y", 0.1901, 0.615, 0.6689], ["Y", 0.6787, 0.499, 0.7944], ["O", 0.706, 0.3675, 0.8346], ["O", 0.2515, 0.8791, 0.8696], ["O", 0.834, 0.1599, 0.7945], ["O", 0.321, 0.1607, 0.9641], ["Y", 0.8304, 0.0058, 0.6666], ["O", 0.8332, 0.1575, 0.9644], ["O", 0.0102, 0.5319, 0.9636], ["O", 0.0065, 0.3884, 0.7472], ["Y", 0.1071, 0.0059, 0.7355], ["Y", 0.5957, 0.1168, 0.798], ["O", 0.9004, 0.5234, 0.7841], ["O", 0.5774, 0.3783, 0.8954], ["O", 0.3206, 0.1605, 0.6381], ["Y", 0.8983, 0.5384, 0.7345], ["O", 0.424, 0.0212, 0.9048], ["Y", 0.5563, 0.1975, 0.8635], ["B", 0.3131, 0.9612, 0.7623], ["O", 0.1601, 0.329, 0.9623], ["O", 0.2499, 0.2424, 0.7505], ["Y", 0.8631, 0.3358, 0.6676], ["Y", 0.5401, 0.2631, 0.7326], ["Y", 0.8723, 0.9665, 0.8023], ["Y", 0.861, 0.5479, 0.8626], ["Y", 0.4936, 0.8699, 0.9377], ["O", 0.1659, 0.8239, 0.6415], ["Y", 0.4388, 0.8176, 0.8684], ["Y", 0.2387, 0.4401, 0.7411], ["Y", 0.1303, 0.1353, 0.933], ["O", 0.6546, 0.8316, 0.9632], ["Y", 0.2968, 0.5072, 0.9292], ["O", 0.6707, 0.8993, 0.7073], ["Y", 0.5115, 0.6914, 0.6711], ["O", 0.4955, 0.5522, 0.9006], ["O", 0.6311, 0.8676, 0.9024], ["O", 0.7357, 0.3529, 0.7043], ["O", 0.4409, 0.266, 0.6906], ["O", 0.6624, 0.8358, 0.6382], ["O", 0.9998, 0.9785, 0.9646], ["O", 0.6967, 0.6674, 0.6892], ["O", 0.4907, 0.4966, 0.6404], ["O", 0.9895, 0.7368, 0.8381], ["O", 0.4626, 0.4487, 0.8121], ["B", 0.0347, 0.4528, 0.8852], ["O", 0.3402, 0.004, 0.7334], ["O", 0.1701, 0.9375, 0.9136], ["O", 0.5268, 0.2624, 0.7806], ["O", 0.7191, 0.2137, 0.9025], ["O", 0.6865, 0.3325, 0.6384], ["O", 0.3473, 0.7377, 0.8271], ["O", 0.8135, 0.9196, 0.8481], ["O", 0.3903, 0.9103, 0.7777], ["O", 0.0087, 0.4429, 0.8559], ["O", 0.6079, 0.0343, 0.8487], ["Y", 0.6334, 0.4554, 0.6689], ["O", 0.5041, 0.5166, 0.9606], ["Y", 0.8791, 0.3299, 0.936], ["Y", 0.7262, 0.7436, 0.7368], ["O", 0.0933, 0.0517, 0.8228], ["O", 0.3524, 0.6681, 0.6364], ["O", 0.3631, 0.8127, 0.6905], ["O", 0.2911, 0.4911, 0.6925], ["Y", 0.3094, 0.2231, 0.7997], ["B", 0.2792, 0.944, 0.8962], ["B", 0.4711, 0.4132, 0.9009], ["O", 0.6765, 0.5087, 0.7457], ["O", 0.496, 0.007, 0.6385], ["O", 0.6915, 0.3384, 0.9633], ["O", 0.3368, 0.6751, 0.9646], ["Y", 0.5044, 0.2157, 0.9357], ["O", 0.981, 0.9766, 0.6394], ["Y", 0.6903, 0.706, 0.9278], ["O", 0.4443, 0.6656, 0.7494], ["Y", 0.4377, 0.6299, 0.7984], ["Y", 0.8484, 0.1554, 0.7385], ["Y", 0.2215, 0.861, 0.8201], ["O", 0.4935, 0.031, 0.9658], ["O", 0.8232, 0.6433, 0.6388], ["O", 0.1544, 0.3285, 0.6374], ["O", 0.3258, 0.7064, 0.9085]]}, "definitions": "The barrier for holes is the channel's valence edge less the insulator's, and that for electrons is the insulator's conduction edge less the channel's. By our own rule, the glass's valence edge passes over one filled level for every 20 anions, which in oxides usually puts it 0.2 to 0.7 eV under the highest, and with nitrogen can put it further. Its conduction edge passes over up to as many empty levels that are spread over fewer than ten atoms.", "run_times": ["r²SCAN and HSE06 on the channel's crystal (8 atoms): 8 s on 16 vCPUs (Intel Xeon).", "melt, quench and vibrations of the glass with PET-MAD, 6 runs (100 atoms): 1,810 to 1,949 s each on 4 vCPUs (AMD EPYC).", "r²SCAN relaxation of the glass in the DFT code, 6 runs (100 atoms): 137 to 576 s each on 16 vCPUs (Intel Xeon).", "levels of the glass in the DFT code, once with HSE06 and twice with dielectric-dependent PBE0, 6 runs (100 atoms): 255 to 721 s each on 16 vCPUs (Intel Xeon).", "melt and quench of the insulator on the channel with PET-MAD, 10 runs (275 atoms): 1,012 to 1,411 s each on 16 vCPUs (AMD EPYC, Intel Xeon).", "r²SCAN relaxation of the stack in the DFT code, 10 runs (371 atoms): 254 to 728 s each on 16 vCPUs (Intel Xeon)."]}